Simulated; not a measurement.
{"formula": "Ba3CaU2O9", "space_group": "P-3m1", "property": "orbital make-up of the electronic states", "method": {"name": "r²SCAN+U (U = 1 eV on uranium), with Löwdin's projections of the states", "program": "dft", "known_error": "We haven't tested it with a U on an f shell, and without a U another choice of orbitals often changes a share by 10 to 60% of itself, and typically moves a centre by 0.1 eV, or by 0.3 for an early metal's d and 0.7 for a metal's p."}, "notes": ["The DFT code projects the states on free atoms' orbitals, made orthogonal by Löwdin's method, and our own script averages over energy, so counts and shares are approximate.", "A shell's centre is the mean energy of the middle 80% of its filled states, over all its element's atoms, and its marks are the means around their 10% and 90% points. Its count includes its share of the bonds, so a formally empty shell has one too.", "What a shell has below the lowest energy that is counted, as in the 2s bands of N, O and F, is left out, so its count can be short.", "Energies are from the valence-band top, and states are counted down to −12 eV, or −17 for Ba 5p. A shell may have gaps between its marks, so its centre is a mean and needn't be a level. Weight in a distant band can pull a mark far out, and the centre too.", "The U lowers the filled states of the shell that it acts on and raises the empty ones, so these figures depend on its size.", "In reality the 5f states of U are much changed by spin–orbit coupling and by correlation, which are left out, so their figures are only a rough guide.", "The shares of the highest filled and the lowest empty state are means over any states that are degenerate with them. Those within 0.3 eV can differ, since a flatter band nearby can outweigh that state.", "The rest of the states lies in shells that aren't named, such as most elements' outer s, or in no orbital, as between the atoms. Most metals' empty p shells aren't projected on, so their neighbours' counts and shares take in part of that weight.", "The empty d shells of Ba and Ca are projected on for the shares, and not for the counts.", "The d shells of Ba, Ca and U are wide enough to take in part of the neighbours' states, so their weight in the filled states can be too high.", "These states are calculated without spin–orbit coupling, which would split Ba 5p.", "The remaining notes are on the crystal's structure and ground state.", "The ground state's moments on uranium are the spins alone, without the orbital moments that spin–orbit coupling brings. The real moments on uranium, and their order, may be quite different, or they may vanish.", "In our tests on UO₂, CeO₂ and CeF₃, the gap in r²SCAN+U was about 1 to 3 eV too narrow (against the measured gaps in Chen and Kaltsoyannis, J. Phys. Chem. C 126, 11426, 2022; Lukens et al., Chemical Science, 2023; and Itoh et al., Journal of Luminescence, 2009).", "With spin–orbit coupling a gap in r²SCAN+U is usually too narrow, so it needn't be nearer the real one than the gap without.", "r²SCAN+U can choose the wrong magnetic order, or give one to a crystal that really has none."], "caution": "The crystal's structure or ground state is in some doubt; see the notes after the results.", "values": {"filled_shells": {"Ba 5p": {"electrons_per_atom": 5.9, "centre_eV": -12.7, "lower_mark_eV": -12.9, "upper_mark_eV": -12.5}, "U 6d": {"electrons_per_atom": 1.7, "centre_eV": -4.07, "lower_mark_eV": -4.7, "upper_mark_eV": -3.1}, "U 5f": {"electrons_per_atom": 2.6, "centre_eV": -1.68, "lower_mark_eV": -3.4, "upper_mark_eV": 0.0}, "O 2p": {"electrons_per_atom": 4.9, "centre_eV": -2.94, "lower_mark_eV": -4.4, "upper_mark_eV": -1.7}}, "shares_within_0.3_eV_of_the_valence_band_top_percent": {"U 5f": 99, "Ba 5d": 1}, "shares_within_0.3_eV_of_the_conduction_band_bottom_percent": {"U 5f": 86, "O 2p": 4, "Ba 5d": 4, "U 6d": 3, "Ca 3d": 1, "the rest": 2}, "shares_of_the_highest_filled_state_percent": {"U 5f": 99}, "shares_of_the_lowest_empty_state_percent": {"U 5f": 82, "Ba 5d": 7, "U 6d": 7, "O 2p": 2, "the rest": 1}}, "structure": {"cell": {"a": 6.191, "c": 7.605}, "sites": [["Ba", "1a", 0, 0, 0], ["Ba", "2d", "1/3", "2/3", 0.3518], ["Ca", "1b", 0, 0, 0.5], ["U", "2d", "1/3", "2/3", 0.8315], ["O", "3e", 0.5, 0, 0], ["O", "6i", 0.1738, 0.8262, 0.6739]], "relaxed_in": "r²SCAN+U (U = 1 eV on uranium)", "starting_structure": "a calculated one from the Alexandria database"}, "ground_state": {"method": "r²SCAN+U", "program": "dft", "energy_above_hull_meV_per_atom": 0, "magnetic_order": "antiferromagnetic"}, "notes_on_the_results": {"notes": ["The highest energy at which Ba 5p holds most of the states is −12.50 eV, and the next band begins 7.55 eV above that.", "The remaining notes are on the crystal's structure and ground state.", "The electrons with a U may settle in several states, and this is the lowest that a search found in this cell."]}, "run_times": {"this_property": ["r²SCAN+U single point with density of states, 2 runs (15 atoms, 100 k-points, 968-point k-mesh for the density of states, spin-polarised): 2.2 to 2.9 min each on 16 vCPUs (Intel Xeon).", "Of these, the runs added for the analysis of the shells (methods run: r²SCAN+U) used 35 vCPU-minutes.", "Of these, the runs added for the analysis of the band edges (methods run: r²SCAN+U) used 47 vCPU-minutes.", "A calculation may also rest on runs that weren't added for it."]}}